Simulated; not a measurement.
{"formula": "CaPt2Zn2", "space_group": "I4/mmm", "property": "plasma frequency and Fermi velocity", "method": {"name": "r²SCAN", "program": "The DFT code and BoltzTraP2 26.3.1", "known_error": "In our tests on 28 metals, its plasma frequencies missed the measured ones by 13% in the median and were mostly too high, most of all in the magnets Fe and FeSn, at 1.7 and 2.6 times the measured."}, "notes": ["BoltzTraP2 interpolated the bands from 741 irreducible k-points. The sums over the Fermi surface are at 300 K, without spin–orbit coupling. The plasma frequency is Drude's, unscreened. All electrons are taken to have one mean free path λ, which isn't calculated. Correlations that make electrons heavier are left out."], "values": {"plasma_frequency_eV": 4.66, "rms_fermi_velocity_1e5_m_per_s": 7.22, "resistivity_times_mean_free_path_1e-16_ohm_m2": 17.6, "lowest_plasma_frequency_eV": 2.58, "highest_plasma_frequency_eV": 5.41, "resistivity_times_mean_free_path_along_best_axis_1e-16_ohm_m2": 13.5, "resistivity_times_mean_free_path_along_worst_axis_1e-16_ohm_m2": 43.7}, "structure": {"cell": {"a": 4.109, "c": 21.734}, "sites": [["Ca", "4e", 0, 0, 0.1306], ["Pt", "4d", 0, 0.5, 0.25], ["Pt", "4e", 0, 0, 0.4316], ["Zn", "4c", 0, 0.5, 0], ["Zn", "4e", 0, 0, 0.3182]], "relaxed_in": "r²SCAN", "starting_structure": "a calculated one from the Alexandria database"}, "ground_state": {"method": "r²SCAN", "program": "dft", "energy_above_hull_meV_per_atom": 38, "magnetic_order": "none"}, "notes_on_the_results": {"notes": ["The plasma frequency is 5.41 eV in the ab plane and 2.58 along c, with a root mean square of 4.66. On their own k-mesh, these sums have 0.29 states per eV and atom at the Fermi level.", "The resistivity times λ is 13.5 × 10⁻¹⁶ Ω m² in the ab plane and 43.7 along c, with a harmonic mean of 17.6."]}, "run_times": {"this_property": ["r²SCAN single point with band energies (10 atoms, 256 k-points, bands at 60 k-points): 19 s on 4 vCPUs (AMD EPYC).", "r²SCAN single point with band energies, 6 runs (10 atoms, 256 k-points): from 12 s (bands at 119 k-points) to 24 s (bands at 320 k-points) on 16 vCPUs (AMD EPYC), summing to 1.8 min.", "BoltzTraP2, band interpolation and Boltzmann transport, 4 runs (10 atoms): from 7 s (8 bands, 60 irreducible k-points) to 9 s (8 bands, 741 irreducible k-points) on 4 vCPUs (AMD EPYC), summing to 31 s.", "Together these used 31 vCPU-minutes."]}}